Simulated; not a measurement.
{"formula": "TlAgCuBr3", "space_group": "P2_1/m", "property": "Bader charges", "method": {"name": "r²SCAN+rVV10, with Bader's analysis of the density", "program": "our DFT code", "known_error": "In our tests on over 100 crystals, our DFT code's and VASP's mean charges of an element differed by 0.01 e in the median, and by about 0.3 e at most, in perchlorates, where our DFT code's match a calculation with all the electrons."}, "notes": ["Sites are numbered by element in the order of the structure's list, and are given only where an element's atoms differ by 0.05 e or more.", "A Bader charge is not an oxidation state: in a salt it's usually smaller, and in an alloy it also counts how the atoms share the space.", "Our own script averages the atoms' charges, and gives any maximum of the density on a bond between two like atoms of a non-metal or metalloid to those atoms.", "The values leave out spin–orbit coupling.", "The remaining notes are on the crystal's structure and ground state.", "r²SCAN binds monovalent Cu in halides too weakly against divalent Cu and the metal, by 0.3 to 0.5 eV for each Cu atom in our tests against measurement. So it makes the real CuCl, CuBr and CuI unstable, and halides with less Cu too stable.", "r²SCAN+rVV10 puts Cu's and Ag's filled d levels too high, so such a compound's gap is typically 1 to 2 eV too narrow, and can close.", "With spin–orbit coupling a gap in r²SCAN+rVV10 is usually too narrow, so it needn't be nearer the real one than the gap without."], "values": {"mean_charges_e": {"Tl": 0.67, "Ag": 0.52, "Cu": 0.49, "Br": -0.56}, "charges_of_unlike_sites_e": {"Br1": -0.59, "Br2": -0.56, "Br3": -0.52}, "mean_basin_volumes_Å3": {"Tl": 30.0, "Ag": 19.8, "Cu": 13.6, "Br": 31.5}}, "structure": {"cell": {"a": 8.907, "b": 4.064, "c": 9.215, "beta": 104.71}, "sites": [["Tl", "2e", 0.1881, 0.25, 0.2283], ["Ag", "2e", 0.6439, 0.25, 0.1167], ["Cu", "2e", 0.0632, 0.25, 0.5805], ["Br", "2e", 0.1202, 0.25, 0.8584], ["Br", "2e", 0.5424, 0.25, 0.8065], ["Br", "2e", 0.7854, 0.25, 0.4649]], "relaxed_in": "r²SCAN+rVV10", "starting_structure": "a calculated one from the Alexandria database"}, "ground_state": {"method": "r²SCAN+rVV10", "program": "our DFT code", "energy_above_hull_meV_per_atom": 29, "magnetic_order": "none"}, "notes_on_the_results": {"notes": ["The basins leave out 2% of the cell, where the density is under 0.001 electrons per bohr³."]}, "run_times": {"this_property": ["Our DFT code, r²SCAN+rVV10 single point with Bader charges (12 atoms, 120 k-points): 18 s on 16 vCPUs (Intel Xeon)."]}}